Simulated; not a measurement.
{"formula": "Ba3BN3", "space_group": "P4/mmm", "property": "band gap", "method": {"name": "HSE06, without phonons or spin–orbit coupling, but for the values that name the coupling", "program": "dft", "known_error": "In our tests on 150 semiconductors to which it gave 1 to 4 eV, HSE06 missed the measured gap by 0.3 eV on average, and was up to about 1 eV too narrow in ionic ones."}, "notes": ["In our tests on 16 gaps under 4 eV, HSE06 with the coupling was 0.2 eV narrower than measured on average, and it can be 1 eV narrower in an ionic crystal."], "values": {"band_gap_eV": 1.38, "gap_type": "indirect", "valence_top_at": "Z", "conduction_bottom_at": "Γ", "least_direct_gap_eV": 1.42, "least_direct_gap_at": "Γ", "band_gap_with_spin_orbit_eV": 1.32}, "structure": {"cell": {"a": 4.127, "c": 8.67}, "sites": [["Ba", "1a", 0, 0, 0], ["Ba", "2h", 0.5, 0.5, 0.29], ["B", "1b", 0, 0, 0.5], ["N", "1c", 0.5, 0.5, 0], ["N", "2g", 0, 0, 0.3439]], "relaxed_in": "r²SCAN", "starting_structure": "a calculated one from the Open Quantum Materials Database"}, "ground_state": {"method": "r²SCAN", "program": "dft", "energy_above_hull_meV_per_atom": 8, "band_gap_eV": 0.81, "magnetic_order": "none"}, "notes_on_the_results": {"notes": ["The gap with spin–orbit coupling is HSE06's, less the 0.06 eV that the coupling takes from the gap in r²SCAN on this structure."]}, "run_times": {"this_property": ["HSE06 single point with band energies (7 atoms, 147 k-points, bands at 5 k-points): 13 s on 16 vCPUs (AMD EPYC).", "r²SCAN+SOC single point with band energies (7 atoms, 100 k-points, with a search for the band edges over many further k-points): 9 s on 16 vCPUs (AMD EPYC).", "Together these used 5.9 vCPU-minutes.", "Of these, the runs added for a study of the band edges with spin–orbit coupling (methods run: r²SCAN+SOC) used 2.4 vCPU-minutes.", "A calculation may also rest on runs that weren't added for it."]}}